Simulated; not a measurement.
{"film": "amorphous In–Ga–Zn oxide (In:Ga:Zn = 1:3:6)", "defect": "an oxygen vacancy", "method": "Plane-wave PAW DFT in VASP 6.6.1, with the potentials In_d, Ga_d_GW, Zn, O and H, at 450 eV, in a periodic amorphous cell of about 72 metal atoms, made self-consistent at the one k-point (¼, ¼, ¼). Each run begins with a rough one in PBEsol, which in a charged cell gives a BRMIX warning, as it starts from neutral atoms. Every run is a single point at a structure that r²SCAN relaxed in our DFT code, in a cell that a learned potential had quenched. A defect's structure is a minimum from a search about one site. It needn't be the lowest there, nor its charge the stable one. The cell has one defect for about 100 O, and a uniform background cancels any charge. Its O are matched to the perfect film's by the least movement, which also names any vacant site, and a distance from the defect is from the nearest of that site and its H. r²SCAN and LAK are meta-GGAs, and HSE06 is a screened hybrid. A shift is a core electron's binding energy, as XPS sees it, less its element's mean in the perfect cell. An initial-state shift has no hole, and is that of the depth of r²SCAN's 1s level, for the metals too. A shift with the hole comes from the cost in total energy of taking an electron from one atom's O 1s, In 3d, Ga 2p or Zn 2p shell and out of the cell, while the valence electrons relax, without spin, and the atoms and the other core electrons are held. That cost less the 1s level's depth is set against its mean over eight O, or two atoms of that metal, drawn at random from the perfect cell, and the difference is added to the initial-state shift. A defect's cell is aligned with the perfect one on the levels of the half of the atoms that lie furthest from the defect. The atoms described are any hydroxyl's O, the nearest metal to any H on metal and, where electrons are trapped, the nearby metal or pair of metals whose spheres gain most s electrons in r²SCAN. Beside an H, those must also match the metals that hold the electrons in our DFT code. If that leaves no O or no metal, the most changed one is added, which is that within 4 Å whose 1s level the defect moves most, up or down. In, Ga and Zn count as bonded to O within 2.65, 2.35 and 2.5 Å, and to H within 2.45, 2.2 and 2.25, and H to O within 1.3.", "film's_making": "The film is modelled by 8 cubic, periodic and stoichiometric cells of 154 atoms, with no surface and no hydrogen of their own. A learned potential cooled each from a melt, at 10 K/ps from 1,900 to 700 K, at no pressure. r²SCAN relaxed the cells to zero pressure, though a cube keeps a shear stress of about 1 GPa, and aged them: it put a vacancy (neutral, and +2) or a proton at each O, or a hydride beside each metal atom, relaxed, undid that and relaxed again, and kept any form that was over 0.04 eV lower with no O–O or metal–metal bond. A wider search can still find lower ones. A sputtered or ALD film isn't made so, and its structure may differ.", "known_errors": "An initial-state shift can have the wrong sign beside a defect: in our first 450 or so defects, r²SCAN's hole added 0.4 to 1.0 eV at a hydroxyl, and took 0.3 to 1.0 eV from a metal with trapped electrons, 0.2 ± 0.1 from a hydride's metal and 0.1 ± 0.2 from an O beside a vacancy. Beside a charged defect that was alone, with no free carriers, the shifts would be roughly 0.2 eV higher for each positive charge and lower for each negative one, which can be 100% of them, and that isn't added. The few drawn atoms leave the zero of the shifts with a hole unsure by about 0.04 eV, or 8% of a shift of 0.5 eV. In five defects' cells, a cutoff of 600 eV or four k-points moved r²SCAN's shifts by at most 0.01 eV, or 2% of their mean size. Between gases, such shifts were within about 5% of those of PySCF with all electrons, though each metal had only two or three gases. No larger cell was tried, and no second code has repeated a film.", "lab_check": "Against hydroxyls' measured O 1s shifts in eight crystalline hydroxides and oxyhydroxides, r²SCAN's were 14% (0.16 eV) off on average, mostly too small, which passes our bar of 25%. LAK's and HSE06's were 12% off. In amorphous InGaZnO₄, ZnGa₂O₄ and ZnAl₂O₄, seven separations of O 1s from a metal's line, less the same in that metal's own oxide, were 92% (0.23 eV) off in r²SCAN, which misses that bar, though the sources themselves scatter by 0.1 to 0.3 eV. The shifts of metal–metal bonds in GaSe and InSe had the right sign and were 33% too small, but are too few for a test. No shift at a vacancy or a hydride was checked.", "series": "XPS shifts: oxygen vacancies in amorphous In–Ga–Zn oxide (In:Ga:Zn = 1:3:6)", "cell": {"name": "cell 2, site 127", "atoms_with_no_defect": "In7 Ga21 Zn42 O84", "side_Å": 12.38, "film's_density_g/cm³": 5.44}, "charge": "+2", "metals_about_the_vacant_site_in_the_perfect_film": "GaZn3", "atoms_within_4_Å_of_the_defect_or_described_below,_by_their_numbers_in_this_cell,_xyz_in_Å": "the vacant site: 0.00 0.00 0.00; Zn 38: -1.57 0.98 -0.56; O 119: -1.90 -0.21 1.17; Zn 43: 1.96 1.38 0.13; O 78: -0.67 1.26 -2.33; Ga 27: -0.79 -0.33 2.64; O 109: 0.19 1.18 2.53; O 130: 0.32 -1.79 2.26; Zn 66: 0.52 -2.84 0.62; O 133: 2.93 -0.09 0.84; Zn 32: -1.69 -1.97 -1.73; O 152: 0.05 -1.91 -2.51; O 75: -2.73 -0.19 -1.59; O 85: 2.11 2.01 -1.65; O 105: -2.01 2.66 0.30; O 89: -1.25 -3.13 -0.21; Zn 40: -0.55 2.83 1.78; O 84: 1.20 3.15 0.60; Zn 58: 0.05 -0.18 -3.43; Zn 50: 1.99 -1.86 -2.20; O 137: 2.07 -2.93 -0.48; Ga 22: -3.71 -0.37 1.28", "atoms": [{"line": "O 1s of atom 119", "is": "the most changed O within 4 Å", "neighbours_(and_how_many_O_each_metal_has)": "Ga at 1.82 Å (4 O), Ga at 1.84 Å (4 O), Zn at 2.12 Å (4 O)", "from_the_defect_Å": 2.24, "in_the_perfect_film": "Ga at 1.78 Å (4 O), Ga at 1.80 Å (4 O), Zn at 2.16 Å (5 O)", "moved_from_there_Å": 0.91, "initial-state_shift_in_r²SCAN_eV": 0.42, "of_which_the_change_from_the_perfect_film_eV": 0.6, "shift_with_the_hole_eV": {"r²SCAN": 0.5, "LAK": 0.53, "HSE06": 0.55}}, {"line": "Zn 2p of atom 43", "is": "the most changed metal within 4 Å", "neighbours": "O at 1.89, 1.90 and 1.98 Å; nearest metal Ga at 2.71 Å", "from_the_defect_Å": 2.4, "in_the_perfect_film": "O at 1.91, 1.96, 2.01 and 2.11 Å; nearest metal Ga at 2.90 Å", "moved_from_there_Å": 0.42, "initial-state_shift_in_r²SCAN_eV": 0.68, "of_which_the_change_from_the_perfect_film_eV": 0.79, "shift_with_the_hole_eV": {"r²SCAN": 0.49, "LAK": 0.47, "HSE06": 0.56}}], "other_atoms_within_4_Å": {"columns": "the atom (and its neighbours), its distance from the defect in Å, its initial-state shift in r²SCAN, and the change in that from the perfect film, in eV", "rows": ["Zn 38 (4 O) 1.94 0.56 0.31", "O 78 (GaZn3) 2.73 0.01 0.02", "Ga 27 (4 O) 2.77 0.15 0.27", "O 109 (GaZn2) 2.80 -0.13 0.06", "O 130 (Ga3Zn) 2.90 0.60 -0.18", "Zn 66 (4 O) 2.96 0.37 0.46", "O 133 (GaZn2) 3.05 -0.06 0.25", "Zn 32 (4 O) 3.12 0.56 0.53", "O 152 (Zn4) 3.15 -0.12 0.19", "O 75 (GaZn3) 3.16 0.31 0.12", "O 85 (InGaZn) 3.34 -0.37 0.08", "O 105 (GaZn3) 3.35 0.43 -0.12", "O 89 (Zn4) 3.38 0.41 0.24", "Zn 40 (5 O) 3.39 0.00 0.08", "O 84 (InZn3) 3.42 -0.03 0.28", "Zn 58 (4 O) 3.44 -0.11 0.13", "Zn 50 (4 O) 3.50 0.19 0.26", "O 137 (Zn4) 3.62 0.01 0.22", "Ga 22 (4 O) 3.94 0.55 0.18"]}, "initial-state_shifts_in_r²SCAN_of_the_cell's_83_O": {"mean_change_from_the_perfect_film_of_the_12_within_4_Å_eV": 0.15, "greatest_eV": {"here": 0.9, "at_the_same_sites_in_the_perfect_film": 0.78}, "number_over_+0.8_eV": {"here": 3, "at_the_same_sites_in_the_perfect_film": 0}}, "rough_addition_to_the_shifts_beside_the_defect_if_it_were_alone,_with_no_background_or_free_carriers,_as_a_point_charge_in_the_film's_calculated_static_permittivity_eV": 0.46, "mean_seconds_for_one_hole_on_16_vCPUs,_with_the_last_two_starting_from_r²SCAN's_orbitals": {"the start in PBEsol": 204, "r²SCAN": 286, "LAK": 370, "HSE06": 3212}, "run_times": ["r²SCAN ground state, with core levels and field gradients, in VASP, 2 runs (153 to 154 atoms): 357 to 452 s each on 16 vCPUs (AMD EPYC, Intel Xeon).", "single points with a core hole in r²SCAN, then LAK, then HSE06, in VASP, 2 runs (153 atoms): 2,934 to 5,219 s each on 16 vCPUs (AMD EPYC).", "LAK ground state, with core levels and field gradients, in VASP (153 atoms): 620 s on 16 vCPUs (AMD EPYC).", "HSE06 ground state, with core levels and field gradients, in VASP (153 atoms): 2,500 s on 16 vCPUs (AMD EPYC)."]}